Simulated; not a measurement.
{"title": "A matched pair for the selective deposition of HfO₂: Hf(MeCp)₂Me(OMe), with SiMe₃(NMe₂) as the inhibitor, on Cu(111) and on SiO₂", "precursor": "Hf(MeCp)₂Me(OMe) [methoxo(methyl)bis(methylcyclopentadienyl)hafnium]", "inhibitor": "SiMe₃(NMe₂) [(dimethylamino)trimethylsilane]", "co-reactant": "H₂O [water]", "series": ["Selective deposition: each precursor, after SiMe₃(NMe₂) [(dimethylamino)trimethylsilane], on two surfaces. The first is bare Cu(111), and the second is amorphous SiO₂ with 4.1 OH per nm²", "Selective deposition: Hf(MeCp)₂Me(OMe) [methoxo(methyl)bis(methylcyclopentadienyl)hafnium], after each inhibitor, on two surfaces. The first is bare Cu(111), and the second is amorphous SiO₂ with 4.1 OH per nm²"], "method": "Plane-wave PAW DFT, on periodic slabs. Learned potentials quenched any glass and proposed the poses and paths, and r²SCAN+rVV10 refined the lowest, so it gives the structures, bond lengths and charges. The other functionals' energies are single points on those structures, with hybrids only where the slab has a gap. A lower pose or path may exist, and only a few sorts of first reaction were searched. On a layer those were up to three sorts at what is left of the surface, and one attack on the inhibitor.", "known_errors": "Such calculations failed our test of whether they predict a measured selectivity. A kinetic rule, which we fixed beforehand, turned their energies into a call of growth on one surface, on the other, or with no selectivity. It was right for 22 of 50 published cases (44%), where always saying “no selectivity” is right for 25. Of the 25 selective cases it got 6 and had 3 backwards, and it called 9 of the other 25 selective. Where all the functionals agreed it was right for 19 of 38. On 24 further cases it got 11, as does that same guess. This tests the slabs, the energies and that rule together, and says nothing of any one energy's accuracy. The simpler comparisons of rates that are given here weren't tested themselves, and neither they nor the methods' agreement should be read as a forecast of whether or where a film grows. Each surface is one small, ideal patch, which is taken to stay as it is. A rate is that of the most reactive site that was found, however scarce, so a face with few such sites can seem as reactive as one with many. Steps, grain boundaries, dirt, later reactions, the precursor's decomposition in the gas and the growth of nuclei are left out, so a ratio of first steps' rates isn't a film's selectivity. This method's transition states missed our check against measurements: r²SCAN+rVV10 put 18 of 19, mostly of small molecules on silicon and metals, lower against the gas than experiments do, and was off by 0.38 eV on average (76% of their mean size, or 3.7 decades in a rate at 250 °C), and rev-vdW-DF2 by 0.30 eV (59%). A second check judged r²SCAN+rVV10's mean errors by pass marks that we fixed beforehand. Its measurements are mostly of small molecules, and its desorptions mostly of weakly bound ones, near 200 K. The 55 free-energy barriers to desorption from metals were 22% off, mostly too high, which passes, but is no better than guessing one value for all (rev-vdW-DF2 was 30% off, mostly too low, and misses). Without Au and Ag r²SCAN+rVV10's error is 32%, which would miss. The 31 on bare oxides and graphite were 18% off, which passes (rev-vdW-DF2 was 29% off, and misses). The 20 prefactors of desorption were 1.5 decades off, mostly too high, which only just passes, but is no better than guessing one value for all. The 16 free-energy barriers to a first reaction on metals were 26% off, mostly too low, which misses (rev-vdW-DF2 was 26% off, mostly too low, and misses). The 14 free-energy barriers to a layer's decomposition on metals were 51% off, mostly too high, which misses, and is no better than guessing one value for all (rev-vdW-DF2 was 50% off, and misses). The worst was four times too high, in a perfect layer that left its fragments no free site, and 3 more layers gave no value. The 10 chances that a precursor reacts at a collision were 4.2 decades off, too high in 8, which misses, and is no better than guessing one value for all (rev-vdW-DF2 was 4.0 decades off, too high in 8, and misses). About half of those references are our estimates from the dose that saturates a face, whereas the calculation is for its best site. The 12 chances that H₂ or CH₄ reacts at a collision with a metal were 1.6 decades off, too high in 12, which passes (rev-vdW-DF2 was 1.0 decades off, too high in 10, and passes). The 43 full layers' densities were 27% off, which misses. On metals the outcome was right for 42 of 43 molecules that react on heating, and 18 of 27 that leave whole, which misses. Another 5 of its slowest cases hadn't ended. No rate was checked for a precursor of Mo, Ru or Hf, on a native oxide, or for any precursor on a layer. The SiO₂ slab isn't in its lowest form. The values here count from the slab as it was prepared, unless they say otherwise.", "definitions": "Energies are electronic ones, in eV, with no zero-point term. A binding energy, a top and a reaction energy count from the surface and the molecule apart, and are negative where they lie lower. A reaction's top is its highest saddle, or what stands in for one, and its products may lie higher still. Its barrier is that top above the whole molecule's bound state, as it's given. No barrier was searched between that state and the gas or a path's start, so the desorption barrier is taken as the binding's size. A reaction's values are those of the site where its path was followed, and its product may lie lower at another. A table of the fastest reaction's rates takes each method's own fastest at each temperature. But on a layer each reaction's way in from the gas was followed too, and gives the top where it's the harder step. A layer's loss counts from the intact layer, with any co-reactant apart. It's that of one of the better-held molecules, so a weaker one may go sooner, and the last ones later. A method that has no value for it is given r²SCAN+rVV10's in the fates. Those and the uptakes are a freshly dosed layer's, before any co-reactant. A star marks what is bound to the surface, and ·H a molecule or ligand that has taken up a hydrogen.", "rates": {"about": "Rates are by transition-state theory, from each named method's energies on r²SCAN+rVV10's structures, with a value for each temperature. The spread is the range of the methods' logarithms. rev-vdW-DF2 and optB88-vdW are close kin, so their agreement shows little. Gases are ideal, with their translation, rigid rotation, symmetry number and spin. Calculated vibrations are r²SCAN+rVV10's harmonic ones, of the whole molecule and of the surface's light atoms that it engages. A small imaginary one counts as real, and any under 50 cm⁻¹ is raised to that. Estimated vibrations come from a rule of ours, which turns a gas's rigid motions into soft vibrations and is fitted to calculated ones, so their prefactors are only typical ones. On 919 calculated states, most of them outside that fit, it misses the free energy's thermal part by 12% on average (about 13-fold in a rate at 280 °C), and by far more with bulky ligands, so it's shifted to match a like calculated state where there is one. For a bulky precursor that is bonded or reacting on an insulator's layer, that shift instead comes from fits of ours to how tightly its structure is held, made on about 4,000 calculated states. With each face left out in turn, they miss those states' thermal part by 5% on average (about threefold in a rate at 250 °C). They're less sure in the most crowded states, and at a top that is no saddle. Every site is taken to cover 0.2 nm², to match the calculated one, to ignore its neighbours and to trap each molecule that strikes it while it's empty. Desorption follows from that by detailed balance. “At once” marks a constant over kT/h, about 10¹³ s⁻¹, where this theory fails and no spread is given. A reaction's rate is how fast an unreacted site is converted for good, if that were its only reaction. A product can fall back until its by-product leaves, or until a further step uses it up, which is assumed to take a second. Only the time that a site spends unreacted is counted, so a rate can exceed that step's. A layer's group that leaves as a molecule counts as lost only once it's in the gas. An H atom that splits off an arriving molecule on a metal is assumed not to return. The rate includes the wait for a molecule, so it can't exceed the collisions, and methods that all reach that limit may still differ on the barrier. Tunnelling, other conformers and a weakly bound molecule's free gliding are left out, so the spread isn't the whole error. These are single steps on an ideal face, and not rates of growth.", "celsius": [150, 250, 350], "pressures_Pa": {"precursor": 10, "inhibitor": 100, "co-reactant": 100}}, "surfaces": {"Cu(111)": {"is": "bare Cu(111)", "work_function_eV": {"r²SCAN+rVV10": 4.94}}, "SiO₂": {"is": "amorphous SiO₂ with 4.1 OH per nm²", "note": "This is one patch of 1.5 nm² of one glass, whose sites differ from each other and from other patches'. It has strained small rings, and hollows about 5 Å deep.", "its_form_here": "These are the values of another form of the surface, 0.02 eV below the prepared one in r²SCAN+rVV10, to which it relaxed once a molecule was taken off.", "slab's_band_edges_from_the_vacuum_eV": {"r²SCAN+rVV10": {"highest_filled": -7.93, "lowest_empty": -1.73}, "HSE06-D3(BJ)": {"highest_filled": -8.87, "lowest_empty": -1.54}}}}, "precursor_on_the_clean_surfaces": {"Cu(111)": {"cell": "1.48 nm², 108 atoms before the gas, 3×3 k-points and 540 eV", "whole_molecule": {"held_by": "no bond or hydrogen bond, going by distances", "shortest_distances_Å": {"its H to the face's Cu": 1.98}, "bader_charge_of_the_bound_molecule_e": 0.03, "binding_energy_eV": {"r²SCAN+rVV10": -1.19, "rev-vdW-DF2": -0.87, "optB88-vdW": -1.08, "spread": "0.32 eV (27%)"}, "vibrations": "calculated", "desorption": {"log10_prefactor_per_second_at_250_C": 18.1, "log10_rate_constant_per_second": {"r²SCAN+rVV10": [4.6, 7.2, 9.0], "rev-vdW-DF2": [8.3, 10.2, 11.5], "optB88-vdW": [5.9, 8.3, 9.8], "spread": [3.7, 3.0, 2.5]}}}, "fastest_reaction_by_r²SCAN+rVV10_at_250_C": {"equation": "Hf(MeCp)₂Me(OMe) → C₁₄H₁₉HfO* + H*, by C–H scission", "doubts": ["Some of these results are doubtful; see the notes after them."], "sort": "scission of one of its C–H bonds", "lengths_at_its_top_Å": {"C–H, parting": 1.7}, "bader_charge_of_the_gas's_atoms_at_its_end_e": -0.62, "barrier_eV": {"r²SCAN+rVV10": 1.13, "rev-vdW-DF2": 1.34, "optB88-vdW": 1.42, "spread": "0.29 eV (26%)"}, "reaction_energy_eV": {"r²SCAN+rVV10": -1.23, "rev-vdW-DF2": -0.53, "optB88-vdW": -0.6, "spread": "0.70 eV (57%)"}, "vibrations": "calculated", "log10_prefactor_per_second_at_250_C": 10.9, "notes_on_the_results": {"doubts": ["By r²SCAN+rVV10 at 250 °C its H could return within a second, so its rate holds only if that H is carried off.", "Its reaction energy is that of a lower form of the product, to which no way was calculated."]}}, "log10_rate_of_the_fastest_reaction_per_site_per_second": {"r²SCAN+rVV10": [-1.3, -1.9, -2.1], "rev-vdW-DF2": [-7.6, -6.8, -6.2], "optB88-vdW": [-6.1, -5.6, -5.2], "spread": [6.3, 4.9, 4.1]}, "other_reactions": [{"equation": "Hf(MeCp)₂Me(OMe) → Hf(MeCp)₂(OMe)* + Me*", "doubts": ["Some of these results are doubtful; see the notes after them."], "r²SCAN+rVV10": {"reaction_energy_eV": -1.2}, "notes_on_the_results": {"doubts": ["Its top is a constrained structure, and no saddle.", "At 250 °C its product mostly falls back."]}}]}, "SiO₂": {"cell": "1.45 nm², 101 atoms before the gas, 1×1 k-points and 540 eV", "whole_molecule": {"held_by": "1 hydrogen bond between its O and the face's H", "shortest_distances_Å": {"its O to the face's H": 1.56}, "its_most_stretched_bond": "Hf–O, by 4%", "bader_charge_of_the_bound_molecule_e": 0.09, "binding_energy_eV": {"r²SCAN+rVV10": -1.55, "rev-vdW-DF2": -1.45, "optB88-vdW": -1.84, "HSE06-D3(BJ)": -1.7, "ωB97M-V": -1.61, "spread": "0.39 eV (25%)"}, "vibrations": "calculated", "desorption": {"log10_prefactor_per_second_at_250_C": 20.0, "log10_rate_constant_per_second": {"r²SCAN+rVV10": [2.6, 6.0, 8.2], "rev-vdW-DF2": [3.8, 6.9, 9.0], "optB88-vdW": [-0.9, 3.1, 5.8], "HSE06-D3(BJ)": [0.8, 4.5, 6.9], "ωB97M-V": [1.9, 5.4, 7.7], "spread": [4.7, 3.8, 3.2]}}}, "fastest_reaction_by_r²SCAN+rVV10_at_250_C": {"equation": "O–H* + Hf(MeCp)₂Me(OMe) → O–Hf(MeCp)₂(OMe)* + CH₄", "doubts": ["Some of these results are doubtful; see the notes after them."], "sort": "exchange of its Me with the face's O–H", "lengths_at_its_top_Å": {"O–H, parting": 1.29, "Hf–C, parting": 2.41, "H–C, forming": 1.38, "Hf–O, forming": 3.57}, "barrier_eV": {"r²SCAN+rVV10": 0.81, "rev-vdW-DF2": 0.73, "optB88-vdW": 0.78, "HSE06-D3(BJ)": 0.91, "ωB97M-V": 1.0, "spread": "0.27 eV (33%)"}, "reaction_energy_with_the_by_product_in_the_gas_eV": {"r²SCAN+rVV10": -2.88, "rev-vdW-DF2": -2.74, "optB88-vdW": -3.15, "HSE06-D3(BJ)": -2.94, "ωB97M-V": -2.95, "spread": "0.41 eV (14%)"}, "desorption_barrier_of_the_by_product_eV": "The products lie under 0.1 eV higher apart than where the path ended, which may be a strained state.", "vibrations": "calculated and estimated", "log10_prefactor_per_second_at_250_C": 12.4, "notes_on_the_results": {"doubts": ["Another proposed path, which might be lower, came to nothing in DFT."]}}, "log10_rate_of_the_fastest_reaction_per_site_per_second": {"r²SCAN+rVV10": [3.4, 3.3, 2.2], "rev-vdW-DF2": [3.9, 3.1, 2.1], "optB88-vdW": [3.7, 4.1, 4.0], "HSE06-D3(BJ)": [2.4, 3.6, 2.7], "ωB97M-V": [2.5, 2.9, 1.7], "spread": [1.5, 1.2, 2.3]}, "other_reactions": [{"equation": "O–H* + Hf(MeCp)₂Me(OMe) → O–Hf(MeCp)₂Me* + MeOH", "r²SCAN+rVV10": {"reaction_energy_with_the_by_product_in_the_gas_eV": -1.07}}]}}, "inhibitor_on_the_clean_surfaces": {"Cu(111)": {"cell": "0.88 nm², 64 atoms before the gas, 4×4 k-points and 510 eV", "whole_molecule": {"held_by": "no bond or hydrogen bond, going by distances", "shortest_distances_Å": {"its N to the face's Cu": 2.36}, "its_most_stretched_bond": "Si–N, by 4%", "bader_charge_of_the_bound_molecule_e": 0.0, "binding_energy_eV": {"r²SCAN+rVV10": -0.93, "rev-vdW-DF2": -0.66, "optB88-vdW": -0.81, "spread": "0.27 eV (29%)"}, "vibrations": "calculated", "desorption": {"log10_prefactor_per_second_at_250_C": 18.0, "log10_rate_constant_per_second": {"r²SCAN+rVV10": [7.8, 9.7, 11.0], "rev-vdW-DF2": [11.0, 12.4, "at once"], "optB88-vdW": [9.2, 10.9, 12.0], "spread": [3.2, 2.7, null]}}}, "fastest_reaction_by_r²SCAN+rVV10_at_250_C": {"equation": "SiMe₃(NMe₂) → C₅H₁₄NSi* + H*, by C–H scission", "doubts": ["Some of these results are doubtful; see the notes after them."], "sort": "scission of one of its C–H bonds", "lengths_at_its_top_Å": {"C–H, parting": 2.1}, "bader_charge_of_the_gas's_atoms_at_its_end_e": -0.26, "barrier_eV": {"r²SCAN+rVV10": 0.96, "rev-vdW-DF2": 0.87, "optB88-vdW": 0.94, "spread": "0.09 eV (9%)"}, "top_eV": {"r²SCAN+rVV10": 0.03, "rev-vdW-DF2": 0.21, "optB88-vdW": 0.13, "spread": "0.18 eV"}, "reaction_energy_eV": {"r²SCAN+rVV10": -0.37, "rev-vdW-DF2": -0.09, "optB88-vdW": -0.17, "spread": "0.28 eV (76%)"}, "vibrations": "calculated", "log10_prefactor_per_second_at_250_C": 13.2, "notes_on_the_results": {"doubts": ["By r²SCAN+rVV10 at 250 °C its H could return within a second, so its rate holds only if that H is carried off."]}}, "log10_rate_of_the_fastest_reaction_per_site_per_second": {"r²SCAN+rVV10": [0.8, 0.7, 0.7], "rev-vdW-DF2": [-1.3, -1.0, -0.8], "optB88-vdW": [-0.3, -0.2, -0.1], "spread": [2.1, 1.7, 1.5]}, "other_reactions": [{"equation": "SiMe₃(NMe₂) → SiMe₃* + NMe₂*", "r²SCAN+rVV10": {"reaction_energy_eV": -0.45}}]}, "SiO₂": {"cell": "1.45 nm², 101 atoms before the gas, 1×1 k-points and 540 eV", "whole_molecule": {"held_by": "1 hydrogen bond between its N and the face's H", "shortest_distances_Å": {"its N to the face's H": 1.61}, "its_most_stretched_bond": "Si–N, by 3%", "bader_charge_of_the_bound_molecule_e": 0.12, "binding_energy_eV": {"r²SCAN+rVV10": -1.08, "rev-vdW-DF2": -1.06, "optB88-vdW": -1.3, "HSE06-D3(BJ)": -1.18, "ωB97M-V": -1.06, "spread": "0.24 eV (22%)"}, "vibrations": "calculated", "desorption": {"log10_prefactor_per_second_at_250_C": 18.4, "log10_rate_constant_per_second": {"r²SCAN+rVV10": [6.5, 8.8, 10.3], "rev-vdW-DF2": [6.8, 9.0, 10.5], "optB88-vdW": [4.0, 6.7, 8.6], "HSE06-D3(BJ)": [5.4, 7.9, 9.6], "ωB97M-V": [6.9, 9.1, 10.6], "spread": [2.9, 2.4, 2.0]}}}, "fastest_reaction_by_r²SCAN+rVV10_at_250_C": {"equation": "O–H* + SiMe₃(NMe₂) → O–SiMe₃* + HNMe₂", "doubts": ["Some of these results are doubtful; see the notes after them."], "sort": "exchange of its NMe₂ with the face's O–H", "lengths_at_its_top_Å": {"O–H, parting": 2.16, "H–N, forming": 1.02, "Si–O, forming": 1.93}, "barrier_eV": {"r²SCAN+rVV10": 0.45, "rev-vdW-DF2": 0.48, "optB88-vdW": 0.43, "HSE06-D3(BJ)": 0.54, "ωB97M-V": 0.38, "spread": "0.16 eV (36%)"}, "top_eV": {"r²SCAN+rVV10": -0.64, "rev-vdW-DF2": -0.59, "optB88-vdW": -0.87, "HSE06-D3(BJ)": -0.64, "ωB97M-V": -0.68, "spread": "0.28 eV (44%)"}, "reaction_energy_with_the_by_product_in_the_gas_eV": {"r²SCAN+rVV10": -0.99, "rev-vdW-DF2": -0.92, "optB88-vdW": -1.02, "HSE06-D3(BJ)": -1.01, "ωB97M-V": -1.0, "spread": "0.10 eV (10%)"}, "desorption_barrier_of_the_by_product_eV": {"r²SCAN+rVV10": 0.51, "rev-vdW-DF2": 0.47, "optB88-vdW": 0.66, "HSE06-D3(BJ)": 0.54, "ωB97M-V": 0.54, "spread": "0.19 eV (37%)"}, "vibrations": "calculated", "log10_prefactor_per_second_at_250_C": 12.1, "notes_on_the_results": {"doubts": ["An approximate top stands in for its transition state, so its rate is rough.", "Its top is a saddle that a separate search of ours found, and wasn't converged again here."]}}, "log10_rate_of_the_fastest_reaction_per_site_per_second": {"r²SCAN+rVV10": [4.4, 3.3, 2.6], "rev-vdW-DF2": [3.8, 2.8, 2.2], "optB88-vdW": [5.2, 5.1, 4.4], "HSE06-D3(BJ)": [4.1, 3.3, 2.6], "ωB97M-V": [4.8, 3.7, 2.9], "spread": [1.4, 2.3, 2.2]}}}, "inhibitor_layers": {"Cu(111)": {"form": "a layer of SiC₅H₁₄N from SiMe₃(NMe₂), held by C–Cu bonds (SiMe₃(NMe₂) → SiC₅H₁₄N* + ½ H₂)", "height_Å": 6.2, "bonds_to_the_face": {"C–Cu": {"for_each_molecule": 1.5, "mean_Å": 2.17}, "N–Cu": {"for_each_molecule": 0.2, "mean_Å": 2.19}}, "share_of_the_face_hidden_from_above": 0.98, "widest_opening_from_above_Å": 0.5, "widest_opening_with_one_missing_Å": 5.2, "energy_of_adding_the_first_eV": {"r²SCAN+rVV10": -0.1, "rev-vdW-DF2": 0.21, "optB88-vdW": 0.15, "spread": "0.31 eV (310%)"}, "notes_on_the_results": {"doubts": ["By r²SCAN+rVV10 this form wouldn't be taken up in 100 s at 100 Pa and then stay for a second, between 100 and 300 °C, so the layer may not form.", "At 200 °C, with the inhibitor at 100 Pa and what it gives off at 0.1 Pa, this layer's free energy is about 2.2 eV a cell above that of the clean face, by r²SCAN+rVV10 and a lone molecule's thermal terms. So it would fill only with more of the inhibitor, or less of that gas."]}}, "SiO₂": {"form": "a layer of SiC₃H₉ from SiMe₃(NMe₂), held by Si–O bonds, in place of some of the face's H (SiMe₃(NMe₂) + H* → SiC₃H₉* + C₂H₇N)", "molecules_in_the_cell": 4, "molecules_per_nm2": 2.8, "height_Å": 3.1, "bonds_to_the_face": {"Si–O": {"for_each_molecule": 1.0, "mean_Å": 1.67}}, "share_of_the_face_hidden_from_above": 0.79, "widest_opening_from_above_Å": 3.2, "widest_opening_with_one_missing_Å": 5.1, "face's_protons_left_in_the_cell": {"O–H": 2}, "energy_of_adding_the_first_eV": {"r²SCAN+rVV10": -1.06, "rev-vdW-DF2": -0.97, "optB88-vdW": -1.11, "HSE06-D3(BJ)": -1.12, "ωB97M-V": -1.06, "spread": "0.15 eV (14%)"}, "loss_by_heat": {"equation": "C₃H₉OSi* + H* → C₃H₁₀OSi", "doubts": ["Some of these results are doubtful; see the notes after them."], "top_eV": {"r²SCAN+rVV10": 1.49, "rev-vdW-DF2": 1.39, "optB88-vdW": 1.46, "HSE06-D3(BJ)": 1.59, "ωB97M-V": 1.52, "spread": "0.20 eV (13%)"}, "reaction_energy_with_the_by_product_in_the_gas_eV": {"r²SCAN+rVV10": 2.16, "rev-vdW-DF2": 1.95, "optB88-vdW": 2.21, "HSE06-D3(BJ)": 2.31, "ωB97M-V": 2.17, "spread": "0.36 eV (17%)"}, "vibrations": "calculated and estimated", "log10_rate_per_molecule_per_second": {"r²SCAN+rVV10": [-5.6, -1.4, 1.1], "rev-vdW-DF2": [-3.7, -0.4, 1.9], "optB88-vdW": [-6.0, -1.5, 1.2], "HSE06-D3(BJ)": [-7.2, -2.5, 0.2], "ωB97M-V": [-5.7, -1.7, 0.8], "spread": [3.5, 2.1, 1.7]}, "notes_on_the_results": {"doubts": ["Its top has no imaginary vibration among the atoms that were moved, so it's very flat, or needs more of the face to move.", "A path with a saddle 0.28 eV lower was passed over, for its poorer product or its other stages.", "The step C₃H₉OSi* + H* → C₃H₁₀OSi uses up a cell's 2 remaining acidic H, so by itself it can take at most 2 of its 4 molecules, and only thins the layer.", "The layer is crowded, in that its weakest molecule gains 0.4 eV less than a lone one in r²SCAN+rVV10. Any one molecule's loss can relieve that, so a fast loss may only thin the layer."]}}, "loss_by_H₂O": {"equation": "C₃H₉Si* + H₂O → C₃H₁₀OSi + H*", "doubts": ["Some of these results are doubtful; see the notes after them."], "top_eV": {"rev-vdW-DF2": 1.15, "HSE06-D3(BJ)": 1.27, "ωB97M-V": 1.22}, "reaction_energy_with_the_by_product_in_the_gas_eV": {"rev-vdW-DF2": 0.29, "optB88-vdW": 0.51, "HSE06-D3(BJ)": 0.46, "ωB97M-V": 0.45}, "vibrations": "calculated", "log10_rate_per_molecule_per_second": {"rev-vdW-DF2": [-12.5, -9.8], "HSE06-D3(BJ)": [-14.0, -11.0, -9.0], "ωB97M-V": [-13.4, -10.5, -8.6]}, "notes_on_the_results": {"doubts": ["The layer is crowded, in that its weakest molecule gains 0.4 eV less than a lone one in r²SCAN+rVV10. Any one molecule's loss can relieve that, so a fast loss may only thin the layer."]}}}}, "precursor_on_a_full_layer": {"Cu(111)": "It wasn't calculated, since this layer isn't shown to stay at any of these temperatures, by any of the methods.", "SiO₂": {"note": "These take the layer as given, though r²SCAN+rVV10 doesn't show it to stay at 350 °C.", "cell": "1.45 nm², with 149 atoms in the slab and its layer, 1×1 k-points and a cutoff of 540 eV", "whole_molecule": {"held_by": "no bond or hydrogen bond, going by distances", "shortest_distances_Å": {"its H to an inhibitor's H": 2.14}, "height_of_its_Hf_above_the_undisturbed_layer's_highest_heavy_atom_Å": 2.3, "bader_charge_of_the_bound_molecule_e": 0.0, "binding_energy_eV": {"r²SCAN+rVV10": -0.7, "rev-vdW-DF2": -0.62, "optB88-vdW": -0.97, "HSE06-D3(BJ)": -0.78, "ωB97M-V": -0.84, "spread": "0.35 eV (50%)"}, "vibrations": "estimated", "desorption": {"log10_rate_constant_per_second": {"r²SCAN+rVV10": [11.7, "at once", "at once"], "rev-vdW-DF2": [12.6, "at once", "at once"], "optB88-vdW": [8.5, 10.5, 11.8], "HSE06-D3(BJ)": [10.8, 12.3, "at once"], "ωB97M-V": [10.0, 11.7, 12.8], "spread": [4.1, null, null]}}}, "fastest_reaction_by_r²SCAN+rVV10_at_250_C": {"equation": "O–H* + Hf(MeCp)₂Me(OMe) → O–Hf(MeCp)₂Me* + MeOH", "doubts": ["Its way in between the inhibitors wasn't followed all the way from the gas, and may have a higher point."], "sort": "exchange of its OMe with the face's O–H", "lengths_at_its_top_Å": {"O–H, parting": 1.9, "H–O, forming": 1.0, "Hf–O, forming": 2.95}, "barrier_eV": {"r²SCAN+rVV10": 3.08, "rev-vdW-DF2": 3.24, "optB88-vdW": 3.12, "HSE06-D3(BJ)": 3.24, "ωB97M-V": 2.86, "spread": "0.38 eV (12%)"}, "reaction_energy_with_the_by_product_in_the_gas_eV": {"r²SCAN+rVV10": 1.62, "rev-vdW-DF2": 1.91, "optB88-vdW": 1.49, "HSE06-D3(BJ)": 1.58, "ωB97M-V": 1.21, "spread": "0.70 eV (43%)"}, "desorption_barrier_of_the_by_product_eV": "The products lie under 0.1 eV higher apart than where the path ended, which may be a strained state.", "vibrations": "estimated", "log10_prefactor_per_second_at_250_C": 10.1}, "log10_rate_of_the_fastest_reaction_per_site_per_second": {"r²SCAN+rVV10": [-34.3, -28.7, -24.9], "rev-vdW-DF2": [-37.1, -31.0, -26.7], "optB88-vdW": [-31.6, -26.5, -23.0], "HSE06-D3(BJ)": [-35.3, -29.4, -25.5], "ωB97M-V": [-30.0, -25.2, -21.9], "spread": [7.1, 5.8, 4.8]}}}, "precursor_on_a_layer_with_one_molecule_missing": {"Cu(111)": "It wasn't calculated, since this layer isn't shown to stay at any of these temperatures, by any of the methods.", "SiO₂": {"note": "These take the layer as given, though r²SCAN+rVV10 doesn't show it to stay at 350 °C.", "cell": "1.45 nm², with 137 atoms in the slab and its layer, 1×1 k-points and a cutoff of 540 eV", "whole_molecule": {"held_by": "hydrogen bonding of its O to the face's H", "shortest_distances_Å": {"its O to the face's H": 1.67}, "height_of_its_Hf_above_the_undisturbed_layer's_highest_heavy_atom_Å": 1.4, "bader_charge_of_the_bound_molecule_e": 0.04, "binding_energy_eV": {"r²SCAN+rVV10": -1.0, "rev-vdW-DF2": -0.86, "optB88-vdW": -1.27, "HSE06-D3(BJ)": -1.04, "ωB97M-V": -1.13, "spread": "0.41 eV (41%)"}, "vibrations": "estimated", "desorption": {"log10_prefactor_per_second_at_250_C": 18.8, "log10_rate_constant_per_second": {"r²SCAN+rVV10": [8.2, 10.3, 11.6], "rev-vdW-DF2": [9.8, 11.6, 12.7], "optB88-vdW": [5.0, 7.7, 9.4], "HSE06-D3(BJ)": [7.7, 9.8, 11.2], "ωB97M-V": [6.6, 8.9, 10.5], "spread": [4.8, 3.9, 3.3]}}}, "log10_rate_of_the_fastest_reaction_per_site_per_second": {"r²SCAN+rVV10": [-1.5, -2.0, -2.3], "rev-vdW-DF2": [-4.2, -4.2, -4.2], "optB88-vdW": [1.0, 0.0, -0.6], "HSE06-D3(BJ)": [-1.6, -2.1, -2.4], "ωB97M-V": [0.6, -0.3, -0.9], "spread": [5.2, 4.2, 3.6]}, "other_reactions": [{"equation": "O–H* + Hf(MeCp)₂Me(OMe) → O–Hf(MeCp)₂(OMe)* + CH₄", "r²SCAN+rVV10": {"reaction_energy_with_the_by_product_in_the_gas_eV": -1.76}}, {"equation": "O–[C₃H₉Si]* + Hf(MeCp)₂Me(OMe) → O–Hf(MeCp)₂(OMe)* + [C₃H₉Si]Me, where the inhibitor's group is in square brackets", "doubts": ["Some of these results are doubtful; see the notes after them."], "r²SCAN+rVV10": {"reaction_energy_with_the_by_product_in_the_gas_eV": -0.38}, "notes_on_the_results": {"doubts": ["Its saddle wasn't followed down to the reactants and the products."]}}]}}, "comparison": {"about": "These are calculated steps on ideal slabs, and no forecast of whether or where a film grows, even where the methods agree. A rule that we built on such steps called 22 of 50 published cases of selective deposition rightly (44%), where always saying “no selectivity” gets 25. What follows comes from the same states as the rates above. The precursor's uptake is how often an empty site gains it for at least a second. Where the bound molecule stays that long, every collision is assumed to count, less any that a calculated saddle before that state turns back. Otherwise it's the collisions times the chance of its likeliest reaction that leaves its central atom there. It has a range where a product can fall back or carry that atom off, or where the whole molecule, if it ignored its neighbours, would fill most sites but leaves within a second, as the further step that uses that state up takes a second or no time. Where r²SCAN+rVV10 has a by-product leave within that second, its calculated exit is the further step, and gives no range. By our own criterion the inhibitor stays where a lone molecule takes the layer's form within 100 s at 100 Pa, and then can't return to the gas within a second. A form that loses an H to a metal, or an acidic one to a bare metallic nitride's N or a metal's adsorbed O (whose hop to the metal is assumed), stays instead unless it's over 0.2 eV uphill in free energy, with that H adsorbed or gone as H₂ at 0.1 Pa, and always where we lack the H's energy. The layer is then taken to be complete, unless heat removes one of its molecules, or takes one over the top of a scission on a metal (other than a β hydrogen's), within a second, which may only thin it, and the precursor then has no rate. Nor has it where a form that wouldn't last crosses such a top, or loses one of two fragments other than H, sooner than it returns to the gas. Otherwise, where no form stays the surface is taken to be clean, though a few molecules may still break there, and where only another form does, whose layer wasn't calculated, the precursor has no rate. A layer is full by our own cut-off on what a further molecule gains, and a missing molecule's site is as it was before the inhibitor came. Further bonds, cross-links and reactions of a molecule's leftover ligands are left out, and only a few sorts of loss were searched. A form that has given off a by-product is assumed not to return, though on a hydroxylated oxide it might, by taking a neighbouring OH's proton.", "the_inhibitor's_fate": {"Cu(111)": {"r²SCAN+rVV10": ["doesn't stay", "doesn't stay", "doesn't stay"], "rev-vdW-DF2": ["doesn't stay", "doesn't stay", "doesn't stay"], "optB88-vdW": ["doesn't stay", "doesn't stay", "doesn't stay"]}, "SiO₂": {"r²SCAN+rVV10": ["stays", "stays", "is thinned by heat"], "rev-vdW-DF2": ["stays", "stays", "is thinned by heat"], "optB88-vdW": ["stays", "stays", "is thinned by heat"], "HSE06-D3(BJ)": ["stays", "stays", "is thinned by heat"], "ωB97M-V": ["stays", "stays", "is thinned by heat"]}}, "log10_of_the_precursor's_uptake_on_Cu(111)_over_that_on_SiO₂": {"without the inhibitor": {"r²SCAN+rVV10": ["-5.2 to 0.0", "-5.1 to -0.1", "-4.3 to 0.0"], "rev-vdW-DF2": ["-11.7 to -3.4", "-10.0 to -3.3", "-8.3 to -2.7"], "optB88-vdW": ["-10.3 to -2.1", "-9.7 to -3.1", "-9.2 to -3.6"], "spread": [6.5, 4.9, 4.9]}}, "at_250_C": {"the inhibitor": "By r²SCAN+rVV10, on Cu(111) the inhibitor doesn't stay, and on SiO₂ it stays. On SiO₂ the inhibitor's own barrier is rough, as its top is no saddle. On SiO₂ heat removes a better-held molecule of the layer in very roughly 10^1 s (C₃H₉OSi* + H* → C₃H₁₀OSi, +2.2 eV), but that uses up the acidic H, and so only thins it. What that leaves can differ from the calculated gap. On SiO₂ one more molecule would still lower the free energy, by about 0.5 eV. On SiO₂ our full layer is denser than most measured trimethylsilyl layers on silica, so a real one may block far less.", "without the inhibitor": "By r²SCAN+rVV10, on Cu(111) the precursor is taken up by reacting (Hf(MeCp)₂Me(OMe) → C₁₄H₁₉HfO* + H*, by C–H scission), at about 10^-2 s⁻¹, or at very roughly 10^3 s⁻¹ if the product of another path (Hf(MeCp)₂Me(OMe) → Hf(MeCp)₂(OMe)* + Me*), which can fall back, is used up at once. On Cu(111) that holds only if the H that it loses doesn't return. On SiO₂ the precursor is taken up by reacting (O–H* + Hf(MeCp)₂Me(OMe) → O–Hf(MeCp)₂(OMe)* + CH₄), at about 10^3 s⁻¹. Its calculated uptake is left undecided between the two by r²SCAN+rVV10, but at least tenfold faster on SiO₂ by rev-vdW-DF2 and optB88-vdW."}}, "run_times": {"about": "Measured hours of all the calculations that this pair draws on, most of which other records share. A card is a GPU.", "programs": ["dft", "dft", "PET-MAD-S 1.6.0", "dft-python", "simple-dftd3 1.7"], "r²SCAN+rVV10": {"core_hours": 2227.46}, "rev-vdW-DF2": {"core_hours": 117.3}, "optB88-vdW": {"core_hours": 104.68}, "HSE06-D3(BJ)": {"core_hours": 4.42, "card_hours": 0.24}, "ωB97M-V": {"core_hours": 13.13, "card_hours": 0.49}, "searches, and other runs": {"core_hours": 533.7, "card_hours": 0.22}}}